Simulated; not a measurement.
{"kind": "a ferroelectric domain wall in a random alloy", "material": "Al₀.₈₃₃Mg₀.₀₈₃Ti₀.₀₈₃N", "phase": "wurtzite (P6₃mc), whose non-polar parent has flat hexagonal layers. That phase is assumed, and needn't be the stable one, nor switch in practice", "condition": "on its own relaxed lattice", "wall": "180° wall on (10-10), the zigzag inversion boundary IDB*", "method": "Plane-wave PAW DFT at 0 K, with no applied field and no zero-point energy, in the DFT code, whose builds are named with the runs below. The main method is r²SCAN+rVV10, on whose forces the structures were relaxed. The periodic cell has 216 sites and two walls, and is 25 Å long. It holds one random arrangement (number 1), with the guests spread evenly over the planes, and its lattice is the single domain's, relaxed in the host's shape. The wall's energy is the mean of four walls, from two cells in which the domains have changed places, so that the alloy's local preference for either domain cancels. One wall was then put at four places, 2.7 Å apart, which climbing elastic bands join, with the wall held flat, so that all the rows of atoms in one plane reverse together. A wall that moves row by row meets lower barriers. The learned potential PET-MAD proposed starts and steps. It relaxed 6 shaken copies of each single domain, 11 of each place of the wall and several starting paths for each band, and DFT tried the lowest. A copy of a single domain in which a row had reversed wasn't counted, though in a rich alloy one can be lower. The values in r²SCAN, PBEsol, LDA and HSE06 are single points on the main method's structures, stretched as each one's lattice of the pure host is, which tend to agree better than separate relaxations would. In a rich alloy the pure host's stretch leaves the other methods under stress. The DFT code's energies are on a shifted 2×2×1 k-mesh, at a cutoff of 540 eV (510 in HSE06). Its search for lower electronic states was on for each of those points, which were closed shells, without spin.", "numerical_checks": "One arrangement in a small cell is only a sample. Along one series of AlScN the wall's energy strayed from a smooth trend by up to about 20%. Barriers hold only for the cell that is named, since in AlN eight lone defects' effects on one changed by 100% of their mean size, on average, in a cell of twice the area.", "series": ["The 180° wall on (10-10), the zigzag inversion boundary IDB*, in AlN alloyed with Mg and Ti in the ratio 1:1, in arrangement 1, changing the share of its Al that is replaced", "The 180° wall on (10-10), the zigzag inversion boundary IDB*, in AlN with about 17% of its Al replaced, in arrangement 1, changing the guests"], "lab_check": "No measured barrier or binding energy was found, nor any directly measured wall energy, so those are unchecked. The main method met five of six marks on walls' structure and gap, which were set beforehand. At GaN's (10-10) wall one domain's Ga layers lie 7.5 pm along c from the other's N layers, against a measured 8 ± 1 (7% less), and the wall expands by 4.7 pm, against 0 ± 4, which is the miss (1.7% of the planes' spacing; Labat et al., doi:10.1021/acsnano.5b03857). That plane is lower than (11-20), as is seen. The gap there is unchanged within 0.4%, where luminescence suggests a fall of 0.55% (arXiv:1607.04036). That met its mark only barely, so small changes of a gap shouldn't be trusted. In GaN with 31% Sc, the steps between facing columns are 2% larger for the metals, and 15% smaller for N, than those imaged in a film that its authors modelled at that share (arXiv:2312.08645).", "doubts": ["Some of these results are doubtful; see the notes after them."], "wall_energy_mJ_per_m2": {"r²SCAN+rVV10": 229, "r²SCAN": 219, "PBEsol": 221, "LDA": 232, "HSE06": 219}, "mean_barrier_of_the_three_steps_in_both_directions_mJ_per_m2": {"r²SCAN+rVV10": 385, "r²SCAN": 384, "PBEsol": 353, "LDA": 369, "HSE06": 379}, "agreement": "The methods agree on the sign of the wall's energy, and span 6% of the largest value. The methods agree on the sign of the mean barrier to one step of the wall, and span 8% of the largest value.", "frame": "The wall lies in the xy plane, with the domain A above it and B below, and a step moves it upwards, so that B grows. From the non-polar parent, A's cations are shifted against its anions towards +x, and B's towards −x, and at a 90° wall both towards +z as well. A row is a line of atoms along x.", "steps": [{"band": 1, "cations_in_the_rows_that_reverse": {"Al": 10, "Mg": 1, "Ti": 1}, "barrier_upwards_and_downwards_eV": {"r²SCAN+rVV10": [2.56, 2.412], "r²SCAN": [2.569, 2.425], "PBEsol": [2.373, 2.233], "LDA": [2.423, 2.274], "HSE06": [2.55, 2.41]}}, {"band": 2, "cations_in_the_rows_that_reverse": {"Al": 10, "Mg": 1, "Ti": 1}, "barrier_upwards_and_downwards_eV": {"r²SCAN+rVV10": [2.022, 2.184], "r²SCAN": [2.017, 2.174], "PBEsol": [1.858, 2.009], "LDA": [1.913, 2.072], "HSE06": [1.966, 2.124]}}, {"band": 3, "cations_in_the_rows_that_reverse": {"Al": 10, "Mg": 1, "Ti": 1}, "barrier_upwards_and_downwards_eV": {"r²SCAN+rVV10": [2.169, 2.196], "r²SCAN": [2.167, 2.194], "PBEsol": [1.998, 2.025], "LDA": [2.068, 2.094], "HSE06": [2.133, 2.158]}}], "in_r²SCAN+rVV10": {"lattice_Å": {"a": 3.146, "c": 4.982}, "shift_between_the_domains_as_a_share_of_the_pure_host's": 0.975, "wall's_area_in_the_cell_Å2": 94.0, "pure_host's_wall_energy_mJ_per_m2": 257, "bonds_and_charges": {"about": "An ion's neighbours are the counter-ions within 1.27 times the mean of its three shortest bonds.", "in_a_single_domain": {"Al": {"ions_by_number_of_neighbours": {"4": 90}, "shortest_mean_longest_bond_Å": [1.798, 1.895, 1.982], "least_and_most_Bader_charge": [2.49, 2.5]}, "N": {"least_and_most_Bader_charge": [-2.5, -1.89]}, "Mg": {"ions_by_number_of_neighbours": {"4": 9}, "shortest_mean_longest_bond_Å": [1.97, 2.041, 2.119], "least_and_most_Bader_charge": [1.69, 1.7]}, "Ti": {"ions_by_number_of_neighbours": {"4": 9}, "shortest_mean_longest_bond_Å": [1.855, 1.924, 1.955], "least_and_most_Bader_charge": [2.04, 2.07]}}, "within_2.9_Å_of_the_walls": {"Al": {"ions_by_number_of_neighbours": {"4": 40}, "shortest_mean_longest_bond_Å": [1.822, 1.889, 2.006], "least_and_most_Bader_charge": [2.5, 2.51]}, "N": {"least_and_most_Bader_charge": [-2.51, -1.98]}, "Mg": {"ions_by_number_of_neighbours": {"4": 4}, "shortest_mean_longest_bond_Å": [1.992, 2.045, 2.218], "least_and_most_Bader_charge": [1.69, 1.7]}, "Ti": {"ions_by_number_of_neighbours": {"4": 4}, "shortest_mean_longest_bond_Å": [1.857, 1.924, 1.976], "least_and_most_Bader_charge": [2.04, 2.07]}}}}, "gap_on_the_k-mesh,_which_misses_Γ,_in_a_single_domain_and_with_the_walls_eV": {"r²SCAN+rVV10": [2.47, 2.6], "HSE06": [3.42, 3.55]}, "structure_in_r²SCAN+rVV10": {"about": "The atoms within 2.9 Å of the plane where the domains were joined, in Å.", "cell": [[9.963, 0.0, 0.0], [0.0, 9.438, 0.0], [0.034, 1.574, 24.581]], "atoms": ["Al -0.346 6.254 -1.805", "N 2.729 6.293 -1.798", "Al -0.330 0.024 -1.833", "N 2.567 -0.023 -1.816", "Al -0.356 3.151 -1.812", "N 2.714 3.169 -1.836", "Al 4.649 6.251 -1.819", "N 7.715 6.221 -1.858", "Mg 4.617 0.029 -1.821", "N 7.702 0.038 -1.845", "Al 4.607 3.134 -1.816", "N 7.713 3.164 -1.842", "Al 2.090 7.873 -0.955", "N 0.098 7.850 -0.933", "Al 2.129 1.581 -0.971", "N 0.171 1.585 -0.950", "Al 2.172 4.696 -0.915", "N 0.238 4.715 -0.923", "Ti 7.208 7.853 -0.950", "N 5.326 7.742 -0.887", "Al 7.106 1.618 -0.950", "N 5.240 1.692 -0.872", "Al 7.070 4.674 -0.981", "N 5.172 4.706 -0.919", "Al 0.350 7.870 0.958", "N 2.214 7.755 0.868", "Al 0.357 1.597 0.942", "N 2.224 1.678 0.861", "Al 0.374 4.682 0.965", "N 2.284 4.717 0.971", "Al 5.280 7.867 0.989", "N 7.285 7.887 1.004", "Al 5.319 1.587 0.966", "N 7.280 1.578 0.940", "Al 5.234 4.687 0.958", "N 7.215 4.676 0.921", "Mg 2.809 9.448 1.812", "N -0.221 9.439 1.847", "Al 2.829 3.112 1.832", "N -0.259 3.156 1.833", "Al 2.822 6.306 1.822", "N -0.267 6.271 1.840", "Al 7.857 9.506 1.830", "N 4.869 9.437 1.834", "Al 7.836 3.110 1.826", "N 4.743 3.140 1.866", "Ti 7.790 6.241 1.827", "N 4.766 6.284 1.847"]}, "notes_on_the_results": {"doubts": ["Band 1 didn't fully converge, and the largest force at its top is 0.03 eV/Å."]}, "run_times": ["r²SCAN+rVV10 relaxation of the unit cell, with starts or steps proposed by the learned potential PET-MAD, and its Berry phases (4 atoms): 26 s on 8 vCPUs (AMD EPYC).", "r²SCAN+rVV10 relaxations and elastic bands of a clean wall in the DFT code, with starts or steps proposed by the learned potential PET-MAD (36 atoms): 259 s on 8 vCPUs (AMD EPYC).", "r²SCAN+rVV10 single points, with a search for lower electronic states (36 atoms): 39 s on 8 vCPUs (AMD EPYC).", "r²SCAN+rVV10 relaxations of the alloy's two single domains, in the DFT code, with starts or steps proposed by the learned potential PET-MAD (216 atoms): 279 s on 16 vCPUs (AMD EPYC).", "r²SCAN+rVV10 relaxations of the alloy with the wall at one place, in the DFT code, with starts or steps proposed by the learned potential PET-MAD, 5 runs (216 atoms): 188 to 321 s each on 16 vCPUs (AMD EPYC).", "r²SCAN+rVV10 elastic bands of one step of the wall, in the DFT code, with starts or steps proposed by the learned potential PET-MAD, 3 runs (216 atoms): 3,133 to 3,229 s each on 16 vCPUs (AMD EPYC).", "r²SCAN+rVV10 elastic band in the DFT code, repeated with more images, with starts or steps proposed by the learned potential PET-MAD (216 atoms): 1,172 s on 16 vCPUs (AMD EPYC).", "r²SCAN+rVV10 single points, with a search for lower electronic states (216 atoms): 1,374 s on 16 vCPUs (AMD EPYC).", "r²SCAN relaxation of the unit cell, with starts or steps proposed by the learned potential PET-MAD, and its Berry phases (4 atoms): 22 s on 8 vCPUs (AMD EPYC).", "r²SCAN single points, with a search for lower electronic states (216 atoms): 1,254 s on 16 vCPUs (AMD EPYC).", "PBEsol relaxation of the unit cell, with starts or steps proposed by the learned potential PET-MAD, and its Berry phases (4 atoms): 20 s on 8 vCPUs (AMD EPYC).", "PBEsol single points, with a search for lower electronic states (216 atoms): 343 s on 16 vCPUs (AMD EPYC).", "LDA relaxation of the unit cell, with starts or steps proposed by the learned potential PET-MAD, and its Berry phases (4 atoms): 17 s on 8 vCPUs (AMD EPYC).", "LDA single points, with a search for lower electronic states (216 atoms): 332 s on 16 vCPUs (AMD EPYC).", "HSE06 relaxation of the unit cell, with starts or steps proposed by the learned potential PET-MAD (4 atoms): 19 s on 8 vCPUs (AMD EPYC).", "HSE06 single points, with a search for lower electronic states (216 atoms): 143 s on one H200."]}